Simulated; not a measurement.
{"formula": "SiO2", "space_group": "P3_221", "property": "point defect", "of": {"defect": "interstitial K"}, "method": {"name": "HSE06 supercell at one k-point, with the atoms relaxed from where r²SCAN left them after a search in PBEsol, and corrected for its size", "program": "VASP 6.6.1, with our DFT code for the band gap and the permittivities, and pydefect 0.10.1 for the correction", "known_error": "This sort of defect wasn't checked systematically, but donors' levels deeper than 0.1 eV were 0.3 eV from measured ones on average, and anion vacancies' 0.5 eV; those tests had no relaxation in the hybrid. This method failed a later check on impurities of many sorts, though it would have passed without the cases in Ge. It missed 11 of 52 measured levels, and we allowed at most a fifth. With each missed one put at a band edge, it was off by 17% of the gap on average, and a guess of mid-gap by 24%. That leaves out 54 more, which it hadn't settled or hadn't been run for. Of the 33 in hosts other than Ge it missed 2, and was off by 9%, against that guess's 24%."}, "notes": ["Charges from +1 to −1 were calculated, in a supercell of 72 atoms whose images lie 9.8 Å apart. There, at one mean-value k-point, away from Γ, VASP relaxed eight defect structures with PBEsol, and then, with r²SCAN, the best at each charge that the defect held. A relaxation stops, often at its first step in the second functional, once it is predicted to gain under 4 meV more in the first or 8 meV in the second, and that gain is counted. One that runs out of steps may have up to 50 meV left. The size correction (after Kumagai and Oba) uses a static permittivity of 4.4 to 4.6 by axis.", "The remaining notes are on the crystal's structure and ground state.", "The gap in r²SCAN is typically 20 to 30% too narrow, by our tests."], "caution": "Some of these results are doubtful; see the notes after them.", "values": {"stable_charges": null, "transition_levels": null}, "structure": {"cell": {"a": 4.923, "c": 5.418}, "sites": [["Si", "3a", 0.4693, 0, "2/3"], ["O", "6c", 0.1448, 0.7315, 0.5483]], "relaxed_in": "r²SCAN", "starting_structure": "a measured one from the Crystallography Open Database"}, "ground_state": {"method": "r²SCAN", "program": "our DFT code", "energy_above_hull_meV_per_atom": 0, "magnetic_order": "none"}, "notes_on_the_results": {"notes": ["The defect's levels aren't settled, since at a charge of +1 and −1 the whole cell rearranged. Started from the same rearrangement, the perfect supercell gains nothing that matters in PBEsol, so the rearrangement is the defect's own, and reaches too far for this cell.", "VASP then relaxed the perfect cell and one of the defect's structures in HSE06, on the same lattice. The perfect cell's atoms moved by up to 0.02 Å, which gained 0.05 eV, and the defect's structures were given the same moves beforehand. The valence-band top is the perfect cell's highest level, moved by r²SCAN's step from its k-point to the true top. The gap of 7.81 eV is HSE06's by our DFT code on r²SCAN's structure, plus the 0.03 eV by which relaxing widened it at the cell's k-point.", "These further numbers aren't settled. A state at a charge of +1 isn't counted, since the whole cell rearranged before the hybrid's own relaxation. HSE06 has only that state, and so no level."]}, "run_times": {"this_property": ["Our DFT code, r²SCAN single point (9 atoms, 5×5×5 k-mesh): 3 s on 4 vCPUs (AMD EPYC).", "Our DFT code, HSE06 single point with band energies (9 atoms, 4×4×4 k-mesh, bands at 3 k-points): 11 s on 16 vCPUs (AMD EPYC).", "Our DFT code, r²SCAN single point with band energies (9 atoms, 180 k-points, bands at 4 k-points): 4 s on 4 vCPUs (AMD EPYC).", "Our DFT code, r²SCAN DFPT Γ-point phonons, permittivity and Born charges with their ground state (9 atoms, 5×5×5 k-mesh, 5×5×5 k-mesh for the density and further k-points of its own for the field's response): 11 s on 16 vCPUs (AMD EPYC).", "pydefect, finite-size charge corrections, 10 runs: 2 to 4 s each on 4 vCPUs (AMD EPYC), summing to 24 s.", "Its runs, timed or not, include those on the perfect crystal, and the semilocal search for the defect's structures."]}}